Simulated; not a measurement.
{"formula": "FeBr2", "space_group": "P-3m1", "property": "a calculation that gave no result", "of": "relaxed structure and ground state", "method": {"name": "LAK", "program": "VASP 6.6.1", "in_general": "The crystal is relaxed with density functional theory in VASP, a plane-wave PAW code, using LAK, a meta-GGA functional, with spin. DFT starts from a learned potential's guess (PET-MAD or PET-OMat) where that lies near the starting structure, and from the starting structure too where the guess goes far. A few collinear magnetic orders are tried wherever a moment survives, and the relaxation keeps the starting symmetry unless such an order lowers it. All this is at 0 K, for perfectly ordered crystals, without zero-point energy, spin–orbit coupling, a Hubbard U or long-range dispersion forces. VASP gives the energies, forces and stresses, and our own optimiser moves the atoms and the cell, with the stress corrected for the finite cutoff."}, "notes": ["Its times may leave out other runs that it had begun."], "structure": {"relaxed_in": null, "starting_structure": "a measured one from the Crystallography Open Database", "before_relaxation": {"space_group": "P-3m1", "cell": {"a": 3.776, "c": 6.227}, "sites": [["Fe", "1a", 0, 0, 0], ["Br", "2d", "1/3", "2/3", 0.2381]]}}, "notes_on_the_results": {"notes": ["The electrons settled in another state when the bands were calculated."]}, "run_times": {"this_calculation": ["VASP, LAK single point, 16 runs (light settings): from 39 s (3 atoms, 196 k-points) to 31 min (6 atoms, 72 k-points, spin-polarised) on 4 vCPUs (AMD EPYC), summing to 1.7 h.", "The learned potential PET-OMat, finite-difference Hessian to precondition DFT's relaxation, 11 runs: from 9 s (3 atoms) to 13 s (6 atoms) on 4 vCPUs (Intel Xeon), summing to 2.0 min.", "VASP, LAK relaxation, 10 runs (spin-polarised): from 4.2 min (3 atoms, 288 k-points, 3 steps) to 32 min (6 atoms, 36 k-points, 6 steps) on 16 vCPUs, summing to 2.8 h.", "VASP, LAK relaxation (3 atoms, 144 k-points, spin-polarised, 4 steps): 5.7 min on 4 vCPUs (AMD EPYC).", "VASP, LAK single point with band energies, 3 runs (6 atoms, 144 k-points, spin-polarised): from 6.6 min (bands at 113 k-points) to 7.8 min (bands at 140 k-points) on 16 vCPUs (Intel Xeon), summing to 21 min.", "Together these used 59 vCPU-hours."]}}